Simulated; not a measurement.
{"formula": "AcPd4Al", "space_group": "Cmmm", "property": "relaxed structure and formation energy", "method": {"name": "r²SCAN", "program": "dft", "known_error": "On alloys and other crystals with few anions or none in our tests, it missed measured formation enthalpies by 0.05 eV per atom and volumes by 1.5% on average."}, "notes": ["A learned potential took the relaxation's first steps, and DFT finished it. No distortion of lower symmetry was looked for, except any that an order of spins or orbitals brings, so the crystal may be unstable against one.", "The values with spin–orbit coupling rest on a further run, with no atom moved. All the others leave it out.", "The hull is built from a list of measured and predicted phases of these elements, in the same method. Most of those were relaxed by a learned potential and then loosely by DFT, which in a few left the potential's cell as it was.", "In our tests the cohesive energies of 22 transition metals missed by 0.4 eV per atom on average, and a compound carries its elements' errors in proportion.", "The states at the Fermi level are averaged over about 0.1 eV.", "A label such as Pd1 counts that element's sites, in the structure's order.", "The formation energy is relative to fcc Ac, fcc Pd (ferromagnetic in r²SCAN, unlike the real metal; the moments lower that metal by about 10 meV per Pd atom) and fcc Al.", "Our list of phases has no other structure of this formula, so none was compared.", "Actinium has no stable isotope, so this crystal is radioactive."], "structure": {"cell": {"a": 5.769, "b": 8.855, "c": 4.414}, "sites": [["Ac", "2a", 0, 0, 0], ["Pd", "4f", 0.25, 0.25, 0.5], ["Pd", "4i", 0, 0.343, 0], ["Al", "2c", 0.5, 0, 0.5]], "relaxed_in": "r²SCAN", "before_relaxation": {"source": "a guess, made by putting other elements into another crystal's structure, and relaxing or resizing it with learned potentials", "space_group": "Cmmm", "cell": {"a": 5.788, "b": 8.807, "c": 4.442}, "sites": [["Ac", "2a", 0, 0, 0], ["Pd", "4f", 0.25, 0.25, 0.5], ["Pd", "4i", 0, 0.3429, 0], ["Al", "2c", 0.5, 0, 0.5]]}}, "values": {"formation_energy_eV_per_atom": -0.884, "energy_above_hull_meV_per_atom": 0, "cohesive_energy_eV_per_atom": 4.8, "band_gap_eV": 0.0, "states_at_fermi_level_per_eV_per_atom": 0.25, "unenhanced_sommerfeld_coefficient_mJ_per_K2_per_mol_of_atoms": 0.58, "density_g_per_cm3": 10.01, "volume_Å3_per_atom": 18.79, "magnetic_order": "none", "formation_energy_with_spin_orbit_eV_per_atom": -0.886, "band_gap_with_spin_orbit_eV": 0.0, "states_at_fermi_level_with_spin_orbit_per_eV_per_atom": 0.25, "dimensions_of_bonding": 3, "is_polar": false, "nearest_neighbours_Å": {"Pd–Al": 2.61, "Ac–Pd": 3.04}, "neighbours": {"Ac": "14 Pd (2 at 3.04, 4 at 3.20 and 8 at 3.44 Å) and 4 Al at 3.63 Å", "Pd1": "2 Al at 2.64 Å, 6 Pd (4 at 2.76 and 2 at 2.88 Å) and 4 Ac at 3.44 Å [distorted icosahedron]", "Pd2": "2 Al at 2.61 Å, 7 Pd (4 at 2.76, 1 at 2.78 and 2 at 3.32 Å) and 3 Ac (1 at 3.04 and 2 at 3.20 Å)", "Al": "8 Pd (4 at 2.61 and 4 at 2.64 Å) and 4 Ac at 3.63 Å [icosahedron]"}, "lowest_mixture_of_other_formulas": [{"formula": "Ac2Pd6Al", "space_group": "R-3m", "share_of_atoms": 0.75, "formation_energy_eV_per_atom": -0.871, "structure_is_from": "Alexandria"}, {"formula": "Pd2Al", "space_group": "Pnma", "share_of_atoms": 0.25, "formation_energy_eV_per_atom": -0.828, "structure_is_from": "the Materials Project"}], "energy_above_that_mixture_meV_per_atom": -24}, "notes_on_the_results": {"notes": ["The relaxed crystal is itself among the listed phases, one built by analogy with a form of LaNi₄Al.", "No lower state came from starting with parallel spins.", "Its electrons could fill whole bands, but these overlap the next by at least 1.44 eV."]}, "run_times": {"relaxation_and_ground_state": ["The learned potential PET-MAD, first guess at the structure, which DFT may not use (6 atoms): 9 s on 4 vCPUs (AMD EPYC).", "r²SCAN single point, 5 runs (6 atoms): from 16 s (96 k-points, spin-polarised) to 65 s (256 k-points, spin-polarised, light settings) on 4 vCPUs (Intel Xeon), summing to 3.0 min.", "r²SCAN relaxation (6 atoms, 360 k-points, 7 steps): 1.9 min on 4 vCPUs (Intel Xeon).", "r²SCAN single point with band energies (6 atoms, 420 k-points, bands at 332 k-points): 19 s on 16 vCPUs (Intel Xeon).", "r²SCAN single point with density of states (6 atoms, 216 k-points, 1,728-point k-mesh for the density of states): 30 s on 4 vCPUs (Intel Xeon).", "r²SCAN+SOC single point with density of states (6 atoms, 216 k-points, 1,728-point k-mesh for the density of states): 2.0 min on 16 vCPUs (Intel Xeon).", "Together these used 60 vCPU-minutes."]}}